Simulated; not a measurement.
{"formula": "BaPdAuSn2", "space_group": "P4/nmm", "property": "Mössbauer parameters", "of": {"nucleus": "197Au"}, "method": {"name": "r²SCAN", "program": "dft", "known_error": "Those of linear gold(I) were 11 to 38% too small, and those of square-planar gold(III) up to 1.9 mm/s off, most of all where the measured one is near zero."}, "notes": ["Spin–orbit coupling is left out, which can move the gradients at and beside Au and Sn. In our tests it moved some heavy elements' by next to nothing, and Bi's in Bi₂Se₃ by over half.", "The line was fitted to shifts from −1.47 to +2.45 mm/s, so one outside that range may be further off."], "values": {"sites": {"Au": {"isomer_shift_mm_per_s": null, "quadrupole_splitting_mm_per_s": -0.19, "Vzz_1e21_V_per_m2": -1.82, "asymmetry": 0, "Vzz_axis": "along c"}}}, "structure": {"origin_choice": 2, "cell": {"a": 4.823, "c": 10.878}, "sites": [["Ba", "2c", 0.25, 0.25, 0.2461], ["Pd", "2c", 0.25, 0.25, 0.619], ["Au", "2a", 0.75, 0.25, 0], ["Sn", "2b", 0.75, 0.25, 0.5], ["Sn", "2c", 0.25, 0.25, 0.8676]], "relaxed_in": "r²SCAN", "starting_structure": "a calculated one from the Open Quantum Materials Database"}, "ground_state": {"method": "r²SCAN", "program": "dft", "energy_above_hull_meV_per_atom": 0, "magnetic_order": "none"}, "notes_on_the_results": {"notes": ["The parameters are for atoms at rest. Velocities are for the γ ray of 77.3 keV. The splitting has the sign of eQVzz, for the ground level's tabulated quadrupole moment Q of +547 mb (Stone, IAEA, INDC(NDS)-0833, 2021).", "At Au the isomer shift comes out as +3.20 mm/s.", "At Au, a coarser mesh of k-points changes the quadrupole splitting by 0.03 mm/s.", "By Löwdin's projections in the DFT code, Au's d orbitals hold 9.66 electrons, and dxy + dx²−y² − (dxz + dyz)/2 − dz² is +0.01, with z along the axis of Vzz. These counts move charge from anions to cations, so they compare only between sites with like neighbours, and to about 0.03 electron. A positive imbalance makes Vzz more positive, but uneven p orbitals, which aren't counted, often outweigh it.", "The isomer shift is against a source in Pt, from the density at the nucleus by a straight line that is fitted to the measured shifts of 12 sites. It misses those by nearly a fifth of their range, so the shift isn't given as a value."]}, "run_times": {"this_property": ["r²SCAN single point with electric field gradients (10 atoms, 1,568 k-points): 2.4 min on 4 vCPUs (Intel Xeon).", "r²SCAN single point with electric field gradients on a coarser k-mesh as a check (10 atoms, 726 k-points): 31 s on 4 vCPUs (Intel Xeon).", "r²SCAN single point (10 atoms, 384 k-points): 36 s on 4 vCPUs (AMD EPYC).", "Together these used 14 vCPU-minutes."]}}